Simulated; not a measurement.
{"formula": "TlNpNbO6", "space_group": "P-31c", "property": "electric field gradients and quadrupole couplings", "method": {"name": "r²SCAN+U (U = 1 eV on Np)", "program": "dft", "known_error": "In our tests on 74 crystals, none a known magnet or with a U, 83 quadrupole couplings lay typically 10% from the measured ones, but small ones can be far off, and in four salts with nearly degenerate d orbitals Fe's Mössbauer splittings were mostly 1.6 to 3 times too large."}, "notes": ["The gradients are for atoms at rest. Vzz is the tensor's principal value of largest size. A coupling is the size of eQVzz/h, for the isotope's tabulated quadrupole moment Q (Stone, IAEA, INDC(NDS)-0833, 2021).", "Spin–orbit coupling is left out, which can move the gradients at and beside Tl and Np. In our tests it moved some heavy elements' by next to nothing, and Bi's in Bi₂Se₃ by over half.", "We haven't compared a gradient at Tl with measurement, so the known error doesn't cover it.", "The gradients are those of the magnetic state, whose order, uneven filling of the orbitals or slight distortion can give a site a gradient or an asymmetry that the structure's symmetry forbids. Where it makes a site's atoms differ, the largest is given. An NQR line leaves out the hyperfine field of that order, which would split it.", "The remaining notes are on the crystal's structure and ground state.", "The ground state's moments on neptunium are the spins alone, without the orbital moments that spin–orbit coupling brings. The real moments on neptunium, and their order, may be quite different, or they may vanish.", "With spin–orbit coupling a gap in r²SCAN+U is usually too narrow, so it needn't be nearer the real one than the gap without.", "r²SCAN+U can choose the wrong magnetic order, or give one to a crystal that really has none."], "caution": "Some of these results are doubtful; see the notes after them.", "structure": {"cell": {"a": 5.532, "c": 11.975}, "sites": [["Tl", "2b", 0, 0, 0], ["Np", "2c", "1/3", "2/3", 0.25], ["Nb", "2d", "2/3", "1/3", 0.25], ["O", "12i", 0.0092, 0.3895, 0.6596]], "relaxed_in": "r²SCAN+U (U = 1 eV on Np)", "starting_structure": "a calculated one from the Alexandria database"}, "values": {"sites": {"Tl": {"Vzz_1e21_V_per_m2": -6.53, "asymmetry": 0.0}, "Np": {"Vzz_1e21_V_per_m2": null}, "Nb": {"Vzz_1e21_V_per_m2": 1.45, "asymmetry": 0.0, "Vzz_axis": "along c", "isotope": "93Nb", "quadrupole_coupling_size_MHz": 11.2, "highest_NQR_line_MHz": 1.87}, "O": {"Vzz_1e21_V_per_m2": -2.01, "asymmetry": 0.95, "isotope": "17O", "quadrupole_coupling_size_MHz": 1.25, "highest_NQR_line_MHz": 0.332}}}, "ground_state": {"method": "r²SCAN+U", "program": "dft", "energy_above_hull_meV_per_atom": 81, "magnetic_order": "ferromagnetic", "kind_of_order_is_decided_in_this_method": false}, "notes_on_the_results": {"notes": ["In 10²¹ V/m², Vzz comes out as +36.9 (asymmetry 0.00) at Np. That isn't given as a value, since the f shell may be partly filled, and this calculation can't be relied on for which of its orbitals are filled.", "By Löwdin's projections, Nb's d orbitals hold 3.02 electrons, and dxy + dx²−y² − (dxz + dyz)/2 − dz² is +0.06, with z along the axis of Vzz. These counts move charge from anions to cations, so they compare only between sites with like neighbours, and to about 0.03 electron. A positive imbalance makes Vzz more positive, but uneven p orbitals, which aren't counted, often outweigh it.", "Where the asymmetry is near 1, Vzz's sign and axis say little.", "The remaining notes are on the crystal's structure and ground state.", "The magnetic order is undecided, since the lowest states are too close to rank with confidence.", "The gap depends on the order: in r²SCAN+U and on the same k-points, another state, with opposed spins and no net moment, has a gap that is 0.11 eV wider.", "The electrons with a U may settle in several states, and this is the lowest that a search found in this cell."]}, "run_times": {"this_property": ["r²SCAN+U single point with electric field gradients (18 atoms, 192 k-points, spin-polarised): 32 s on 16 vCPUs (Intel Xeon).", "r²SCAN+U single point (18 atoms, 192 k-points, spin-polarised): 31 s on 16 vCPUs (Intel Xeon).", "Together these used 17 vCPU-minutes."]}}